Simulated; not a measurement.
{"formula": "CsNbN2", "space_group": "Fd-3m", "property": "electronic permittivity and Born charges", "method": {"name": "HSE06 perturbation theory, with the ions held, on the structure from r²SCAN", "program": "dft", "known_error": "In our tests of HSE06 on 19 crystals without moments, the electronic permittivity was typically 2% from the measured one, and at worst 35% too low."}, "notes": ["The indices and the reflectance, at normal incidence, hold well below the gap and above the vibrations, and the polarisability is by Clausius and Mossotti's relation.", "Tensors have x along a and y in the plane of a and b, and a Born tensor is that of the atom at its site's listed position, with a row for each direction of the field.", "The remaining notes are on the crystal's structure and ground state.", "A real form can lie above another if it is made at high pressure or temperature. DFT can also misrank two forms, as r²SCAN puts rutile above anatase, and hcp Co above bcc.", "The gap in r²SCAN is typically 20 to 30% too narrow, by our tests."], "caution": "Some of these results are doubtful; see the notes after them.", "values": {"electronic_permittivity": 6.09, "refractive_index": 2.47, "principal_refractive_indices": [2.468, 2.468, 2.468], "birefringence": 0.0, "reflectance_below_the_gap": 0.179, "electronic_polarisability_Å3_per_formula_unit": 13.2, "electronic_permittivity_tensor": [[6.09, 0, 0], [0, 6.09, 0], [0, 0, 6.09]], "born_charges_e": [{"site": "Cs", "mean": 1.36}, {"site": "Nb", "mean": 7.0}, {"site": "N", "mean": -4.18, "tensor": [[-4.18, -2.92, -2.92], [-2.92, -4.18, -2.92], [-2.92, -2.92, -4.18]]}]}, "structure": {"origin_choice": 2, "cell": {"a": 8.894}, "sites": [["Cs", "8a", 0.125, 0.125, 0.125], ["Nb", "8b", 0.375, 0.375, 0.375], ["N", "16d", 0.5, 0.5, 0.5]], "relaxed_in": "r²SCAN", "starting_structure": "a calculated one from the Materials Project"}, "ground_state": {"method": "r²SCAN", "program": "dft", "energy_above_hull_meV_per_atom": 9, "magnetic_order": "none"}, "notes_on_the_results": {"notes": ["The structure's stability wasn't tested in HSE06. In r²SCAN a vibration at Γ is imaginary, at 103i cm⁻¹.", "The remaining notes are on the crystal's structure and ground state.", "The crystal lies 9 meV per atom above another structure of this formula, one from the Materials Project in space group Pbca."]}, "run_times": {"this_property": ["HSE06 single point (8 atoms, 3×3×3 k-mesh): 6 s on 16 vCPUs (Intel Xeon).", "HSE06 DFPT permittivity and Born charges with their ground state (8 atoms, 3×3×3 k-mesh, 4×4×4 k-mesh for the field's response in a reduced basis, 8×8×8 k-mesh for the sum of the electric susceptibility, 2×2×2 k-mesh for the exact exchange in that response): 2.4 min on 16 vCPUs (AMD EPYC).", "Together these used 39 vCPU-minutes."]}}